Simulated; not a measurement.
{"title": "B₂H₆(g) → BH₃* + BH₃(g), at an adatom and the nearest rest atom (bare Ge and bare Ge) on Ge(111)-2×2 with adatoms", "sort": "dissociative adsorption", "process": "epitaxy on Ge from the vapour, or its doping, pretreatment or contamination", "equation": "B₂H₆(g) → BH₃* + BH₃(g)", "surface": "Ge(111)-2×2 with adatoms: one adatom over a second-layer atom (the T4 site) and one rest atom in each 2×2 unit, as a model of the clean face's larger reconstruction. It is clean. The site is an adatom and the nearest rest atom (Ge and Ge), which are bare. In the equation, * marks a group on the surface.", "molecules": ["diborane"], "series": [{"series": "dissociative adsorption, as the crystal changes (reaction: B₂H₆(g) → BH₃* + BH₃(g); face: (111)-2×2 with adatoms; cover of the other sites: none; site: an adatom and the nearest rest atom)", "what_changes": "the crystal", "here": "Ge, at an adatom and the nearest rest atom (bare Ge and bare Ge)"}, {"series": "dissociative adsorption, as the reaction changes (crystal: Ge; face: (111)-2×2 with adatoms; cover of the other sites: none; at an adatom and the nearest rest atom (bare Ge and bare Ge))", "what_changes": "the reaction", "here": "B₂H₆(g) → BH₃* + BH₃(g)"}], "method": {"slab": "The slab has 8 atomic layers, and was built at the bulk's r²SCAN+rVV10 lattice constants. Its lowest two layers are held, as is the underside's ending of H. The top's reconstruction and cover were chosen, and weren't tested against others. For this record DFT relaxed all but the 36 held atoms of the slab's 111 (Ge₉₉H₁₂), in a periodic cell of 13.86 by 13.86 Å at 60° (1.66 nm²) that is 30 Å high.", "dft": "Plane-wave PAW DFT in our DFT code, with a cutoff of 510 eV (around which the plane waves fade out), a 2×2 mesh of k-points shifted from Γ by 0.5 and 0.5 of a step, Gaussian smearing of 0.02 eV and a dipole correction. Each gas is one molecule in a box, at the same cutoff. Structures were converged on r²SCAN+rVV10's own forces, to 0.03 eV/Å unless a doubt says otherwise, by our optimiser, in which a learned potential only chooses the next point. Each energy is then a single point with a search for lower electronic states, magnetic ones included. The values in HSE06-D3(BJ), rev-vdW-DF2 and RPBE are such single points on r²SCAN+rVV10's structures, and not those methods' own minima or saddles. RPBE has no dispersion term, so can put a state that dispersion binds, as it does a large adsorbed molecule, far too high.", "search": "Paths were searched with the potential PET-MAD (PET-MAD-S 1.6, learned from r²SCAN without spin), with D3(BJ) added. From 4 choices of reacting atoms it relaxed 112 poses with the bonds half made, tried to climb from 22 of them to saddles, and drove the bonds from 10 other starts, and found 21 paths, repeats included. The choices were of these sorts: one BH₃ stays on the Ge adatom; one BH₃ stays on the Ge rest atom. 2 of the lowest paths were then tried in DFT. The record gives one that runs downhill from the gas if there is one, and otherwise the lowest, preferring those without side reactions. Each saddle has a negative curvature in DFT, and was followed down on both sides. A lower path, or another reaction altogether, may exist. Any barrier between the gas and the path's start wasn't searched for in DFT.", "zero_point_terms": "They are harmonic, from the vibrations of 12 atoms at and around the reacting bonds, with all the others held. Each is for r²SCAN+rVV10's own states, and needn't suit a method whose value is between others.", "warnings": "The optimiser's points go through the program's interface for dynamics, which can warn of a trajectory's energy whenever the search jumps to an unrelated structure. A real change of electronic state at a given structure shows against its single point, and is then listed as a doubt."}, "known_errors": ["This sort of step missed our check against measurements. Against 3 measured activation energies of hydrides' and HCl's sticking on Si(001) and Ge(001), with zero-point terms added and the lowest of our mechanisms for each, r²SCAN+rVV10 was off by 0.33 eV on average (98% of their mean size), and too low in each. On the same structures the error was 0.26 eV (77%) in HSE06-D3(BJ), 0.21 eV (62%) in rev-vdW-DF2, 0.19 eV (57%) in RPBE. An apparent activation energy of sticking is only a rough measure of the saddle's energy from the gas.", "In 94 random steps of this kind, a second search with two to four times the tries found a path more than 0.1 eV lower, or one with no barrier, in 6, where barriers averaged 1.0 eV. Six slower ones hadn't ended, and neither search can find a mechanism that wasn't among its routes.", "On our structures, mostly of non-metals, VASP's single points repeated 133 of r²SCAN+rVV10's barriers to 0.008 eV on average (1% of their mean size), and 159 reaction energies to 0.012 eV (1%). A finer k-mesh moved such values by under 0.01 eV on average (under 1%), and by 0.17 eV at most.", "Energies are electronic ones, extrapolated to no smearing, with no zero-point, thermal or entropy terms and no spin–orbit coupling. They hold for this slab and coverage, and the slab's size wasn't varied for this case."], "reacting_bonds": {"site_and_mechanism": "one BH₃ stays on the Ge rest atom", "bonds_to_form": ["B112–Ge3"], "bonds_to_break": ["B112–B113", "B112–H114", "B113–H115"]}, "outcome": "One saddle was found on the path. After that the atoms had to be dragged into the product's bonding, and fell out of it when they were let go, so the path's end is no minimum. The path's end lies 0.68 eV above the saddle, so the whole step needs more than its barrier. The path's largest rise is from the path's start to the products apart.", "values": [{"quantity": "barrier, for a part of the step", "definition": "The energy of the saddle less that of the path's start.", "eV": {"r²SCAN+rVV10": 0.33, "HSE06-D3(BJ)": 0.35, "rev-vdW-DF2": 0.36, "RPBE": 0.34}, "agreement": "The slab's 3 methods with dispersion span 0.03 eV, or 9% of r²SCAN+rVV10's value.", "zero_point_term_to_add_eV": {"r²SCAN+rVV10": -0.07}}, {"quantity": "saddle's energy from the gas, for a part of the step", "definition": "The energy of the saddle less that of the reactants apart. It's negative where the saddle lies below the gas's level.", "eV": {"r²SCAN+rVV10": 0.04, "HSE06-D3(BJ)": -0.02, "rev-vdW-DF2": 0.08, "RPBE": 0.5}, "agreement": "The slab's 3 methods with dispersion lie on both sides of zero, and span 0.10 eV. RPBE, without dispersion, has the same sign as r²SCAN+rVV10.", "zero_point_term_to_add_eV": {"r²SCAN+rVV10": -0.04}}, {"quantity": "largest rise", "definition": "Each method's own largest rise from one state to a later one, between the reactants and the products, among the states that it calculated. In r²SCAN+rVV10 it's from the path's start to the products apart.", "eV": {"r²SCAN+rVV10": 1.18, "HSE06-D3(BJ)": 1.25, "rev-vdW-DF2": 1.21, "RPBE": 1.08}, "agreement": "The slab's 3 methods with dispersion span 0.07 eV, or 6% of r²SCAN+rVV10's value.", "zero_point_term_to_add_eV": {"r²SCAN+rVV10": -0.24}}, {"quantity": "adsorption energy", "definition": "The energy of the path's start less that of the reactants apart. It's negative where the gas binds, before it reacts. Only places near the reacting sites were searched.", "eV": {"r²SCAN+rVV10": -0.29, "HSE06-D3(BJ)": -0.37, "rev-vdW-DF2": -0.28, "RPBE": 0.16}, "agreement": "The slab's 3 methods with dispersion agree on the sign, and span 0.09 eV, or 31% of r²SCAN+rVV10's value. RPBE, without dispersion, has the opposite sign to r²SCAN+rVV10.", "zero_point_term_to_add_eV": {"r²SCAN+rVV10": 0.03}}, {"quantity": "reaction energy", "definition": "The energy of the products apart less that of the reactants apart. It's negative where the step releases energy. The surface after was relaxed from this path's end, and may not be in its lowest form.", "eV": {"r²SCAN+rVV10": 0.89, "HSE06-D3(BJ)": 0.88, "rev-vdW-DF2": 0.93, "RPBE": 1.08}, "agreement": "The slab's 3 methods with dispersion agree on the sign, and span 0.05 eV, or 6% of r²SCAN+rVV10's value. RPBE, without dispersion, has the same sign as r²SCAN+rVV10.", "zero_point_term_to_add_eV": {"r²SCAN+rVV10": -0.21}}], "notes": ["Where two minima follow each other on the path, the saddle between them wasn't located. They can differ in conformation or in bonding.", "A separate search over sites and conformers found no product of this equation alone that lies more than 0.05 eV below this path's.", "No rate is given, since the barrier or the vibrations that were calculated don't support one."], "states": {"about": "All of these are r²SCAN+rVV10's, unless a key names another method. An atom's number is its place in the cell, and a bonded neighbour is any atom within about 1.3 times the sum of the covalent radii, which at a saddle can be a mere contact. Energies count from the surface before the step, with any arriving gas far away. An imaginary wavenumber is from DFT's curvature along a direction that the optimiser's model gave, so its size is a lower limit. Stiff vibrations are the harmonic ones above 1300 cm⁻¹, of the atoms around the reacting bonds alone. Bader's charges are left out where their basins were doubtful, and on a slab with covalent bonds between like atoms, where their signs can mislead. Löwdin's are on another scale, and are too positive by the electrons that their orbitals miss, as their mean shows. A slab's gap and edges are those of the whole thin slab at its k-points, surface states and underside included, so they aren't the material's own. Those points omit Γ, so they can overstate even the slab's gap, and serve only to compare states. Where a molecule has no bound empty level, its LUMO is a state of its box. The dipole is the whole cell's, and is positive where its positive end is on top.", "in_order": [{"state": "the surface before the step", "is": "a minimum", "bonded_neighbours_Å": {"Ge3": "Ge14 2.48, Ge17 2.48, Ge15 2.48"}, "loewdin_charges_e": {"Ge3": -0.09, "mean of all atoms": 0.03}, "gap_eV": {"r²SCAN+rVV10": 0.6, "HSE06-D3(BJ)": 0.87}, "band_edges_from_the_vacuum_eV": {"r²SCAN+rVV10": {"highest_filled": -4.81, "lowest_empty": -4.21}, "HSE06-D3(BJ)": {"highest_filled": -4.88, "lowest_empty": -4.01}}, "dipole_e_Å": -0.26}, {"state": "the arriving gas", "is": "a molecule of B₂H₆", "lengths_Å": {"B112–B113": 1.75, "B112–H114": 1.31, "B113–H115": 1.31}, "stiff_vibrations_per_cm": [1711, 1884, 2027, 2189, 2600, 2614, 2691, 2706], "bonded_neighbours_Å": {"B112": "H116 1.19, H117 1.19, H115 1.31, H114 1.31, B113 1.75", "B113": "H119 1.19, H118 1.19, H114 1.31, H115 1.31, B112 1.75", "H114": "B113 1.31, B112 1.31", "H115": "B112 1.31, B113 1.31"}, "loewdin_charges_e": {"B112": -0.15, "B113": -0.15, "H114": 0.21, "H115": 0.21, "mean of all atoms": 0.05}, "homo_lumo_gap_eV": {"r²SCAN+rVV10": 6.54, "HSE06-D3(BJ)": 7.48}}, {"state": "the path's start", "is": "a minimum", "energy_eV": -0.29, "lengths_Å": {"B112–Ge3": 3.91, "B112–B113": 1.75, "B112–H114": 1.32, "B113–H115": 1.31}, "stiff_vibrations_per_cm": [1691, 1860, 2017, 2166, 2579, 2606, 2672, 2694], "bonded_neighbours_Å": {"Ge3": "Ge14 2.48, Ge15 2.48, Ge17 2.48", "B112": "H117 1.19, H116 1.19, H115 1.32, H114 1.32, B113 1.75", "B113": "H119 1.19, H118 1.19, H114 1.31, H115 1.31, B112 1.75", "H114": "B113 1.31, B112 1.32", "H115": "B113 1.31, B112 1.32"}, "loewdin_charges_e": {"Ge3": -0.1, "B112": -0.16, "B113": -0.18, "H114": 0.22, "H115": 0.2, "mean of all atoms": 0.03}, "gap_eV": {"r²SCAN+rVV10": 0.59, "HSE06-D3(BJ)": 0.86}, "dipole_e_Å": -0.25}, {"state": "the saddle", "is": "a saddle", "energy_eV": 0.04, "lengths_Å": {"B112–Ge3": 2.43, "B112–B113": 1.89, "B112–H114": 1.69, "B113–H115": 1.31}, "angles_deg": {"B113–B112–Ge3": 120, "H114–B112–Ge3": 159}, "imaginary_wavenumber_per_cm": 316, "stiff_vibrations_per_cm": [1817, 2002, 2414, 2507, 2561, 2582, 2659], "bonded_neighbours_Å": {"Ge3": "B112 2.43, Ge14 2.45, Ge15 2.46, Ge17 2.46", "B112": "H117 1.19, H116 1.19, H115 1.31, B113 1.89, Ge3 2.43", "B113": "H118 1.20, H119 1.20, H114 1.22, H115 1.31, B112 1.89", "H114": "B113 1.22", "H115": "B112 1.31, B113 1.31"}, "loewdin_charges_e": {"Ge3": 0.07, "B112": -0.23, "B113": -0.37, "H114": 0.16, "H115": 0.17, "mean of all atoms": 0.03}, "gap_eV": {"r²SCAN+rVV10": 0.6, "HSE06-D3(BJ)": 0.88}, "dipole_e_Å": -0.66}, {"state": "intermediate 1", "is": "a minimum", "energy_eV": -0.25, "lengths_Å": {"B112–Ge3": 2.1, "B112–B113": 2.18, "B112–H114": 2.55, "B113–H115": 1.33}}, {"state": "the path's end", "is": "no minimum, but the point to which the atoms were dragged", "energy_eV": 0.72, "lengths_Å": {"B112–Ge3": 2.1, "B112–B113": 3.66, "B112–H114": 3.91, "B113–H115": 2.78}}, {"state": "the surface after the step", "is": "a minimum", "lengths_Å": {"B112–Ge3": 2.08}, "stiff_vibrations_per_cm": [2415, 2478, 2484], "bonded_neighbours_Å": {"Ge3": "B112 2.08, Ge14 2.45, Ge17 2.45, Ge15 2.45", "B112": "H117 1.21, H116 1.21, H115 1.21, Ge3 2.08", "H115": "B112 1.21"}, "loewdin_charges_e": {"Ge3": 0.25, "B112": -0.58, "H115": 0.04, "mean of all atoms": 0.03}, "gap_eV": {"r²SCAN+rVV10": 0.6, "HSE06-D3(BJ)": 0.88}, "band_edges_from_the_vacuum_eV": {"r²SCAN+rVV10": {"highest_filled": -5.29, "lowest_empty": -4.69}, "HSE06-D3(BJ)": {"highest_filled": -5.39, "lowest_empty": -4.51}}, "dipole_e_Å": -0.71}, {"state": "the leaving gas", "is": "a molecule of BH₃", "stiff_vibrations_per_cm": [2560, 2691, 2693], "bonded_neighbours_Å": {"B113": "H114 1.19, H119 1.19, H118 1.19", "H114": "B113 1.19"}, "loewdin_charges_e": {"B113": 0.02, "H114": 0.06, "mean of all atoms": 0.05}, "homo_lumo_gap_eV": {"r²SCAN+rVV10": 6.27, "HSE06-D3(BJ)": 7.17}}]}, "structures": {"about": "Positions in Å of the reacting groups and the atoms that hold them, with the vacuum along +z. The slab is periodic in its plane, so two bonded atoms may be printed a cell apart. The minima and saddles are r²SCAN+rVV10's.", "the path's start": "Ge3 5.77 2.01 18.75; Ge14 6.84 0.15 17.51; Ge15 3.63 2.01 17.50; Ge17 6.84 3.86 17.49; B112 7.27 4.04 21.75; B113 7.41 5.67 21.12; H114 7.94 5.09 22.17; H115 6.73 4.63 20.70; H116 8.03 3.21 21.38; H117 6.41 3.79 22.53; H118 8.28 5.90 20.33; H119 6.66 6.51 21.48", "the saddle": "Ge3 5.78 2.00 18.58; Ge14 6.87 0.10 17.49; Ge15 3.58 2.01 17.48; Ge17 6.86 3.90 17.46; B112 6.00 2.44 20.95; B113 5.74 4.19 21.61; H114 6.07 3.32 22.40; H115 5.61 3.59 20.45; H116 7.16 2.17 20.93; H117 5.16 1.68 21.31; H118 6.60 5.00 21.41; H119 4.61 4.57 21.80", "the surface after the step": "Ge3 5.77 2.01 18.53; Ge14 6.87 0.10 17.47; Ge15 3.57 2.01 17.47; Ge17 6.87 3.92 17.47; B112 5.78 2.04 20.61; H115 5.25 3.10 20.87; H116 6.96 1.99 20.88; H117 5.14 1.06 20.92"}, "run_times": ["relaxations with the learned potential PET-MAD and D3(BJ) (111 atoms): 57 s on 8 vCPUs (AMD EPYC).", "search for the step's paths with the learned potential PET-MAD and D3(BJ) (119 atoms): 1,856 s on 16 vCPUs (Intel Xeon).", "r²SCAN+rVV10 relaxation in our DFT code, with the learned potential PET-MAD choosing the steps, 8 runs (111 to 119 atoms): 97 to 1,285 s each on 16 vCPUs (AMD EPYC, Intel Xeon, Intel Xeon 6975P-C).", "r²SCAN+rVV10 single point in our DFT code, with a search for lower electronic states, 12 runs (111 to 119 atoms): 331 to 671 s each on 16 vCPUs (AMD EPYC, Intel Xeon).", "r²SCAN+rVV10 relaxation of a molecule in our DFT code, with the learned potential PET-MAD choosing the steps, 2 runs (4 to 8 atoms): 18 to 26 s each on 8 vCPUs (AMD EPYC, Intel Xeon).", "r²SCAN+rVV10 single point of a molecule in our DFT code, with a search for lower electronic states, 2 runs (4 to 8 atoms): 19 to 28 s each on 8 vCPUs (AMD EPYC, Intel Xeon).", "r²SCAN+rVV10 search for saddles and their ends in our DFT code, with the learned potential PET-MAD choosing the steps (119 atoms): 3,585 s on 16 vCPUs (AMD EPYC).", "search for the lowest product with the learned potential PET-MAD and D3(BJ) (119 atoms): 241 s on 16 vCPUs (AMD EPYC).", "rev-vdW-DF2 single point of a molecule in our DFT code, with a search for lower electronic states, 2 runs (4 to 8 atoms): 9 to 81 s each on 8 vCPUs (AMD EPYC, Intel Xeon).", "RPBE single point of a molecule in our DFT code, with a search for lower electronic states, 2 runs (4 to 8 atoms): 6 to 13 s each on 8 vCPUs (AMD EPYC, Intel Xeon).", "HSE06-D3(BJ) single point of a molecule in our DFT code, with a search for lower electronic states, 2 runs (4 to 8 atoms): 13 to 73 s each on 8 vCPUs (AMD EPYC, Intel Xeon).", "rev-vdW-DF2 single point in our DFT code, with a search for lower electronic states (111 atoms): 1,041 s on 16 vCPUs (Intel Xeon).", "RPBE single point in our DFT code, with a search for lower electronic states (111 atoms): 260 s on 16 vCPUs (AMD EPYC).", "HSE06-D3(BJ) single point in our DFT code, with a search for lower electronic states (111 atoms): 1,882 s on 32 vCPUs (Intel Xeon).", "rev-vdW-DF2 single points on 3 structures in our DFT code, with a search for lower electronic states (119 atoms): 1,296 s on 16 vCPUs (Intel Xeon).", "RPBE single points on 3 structures in our DFT code, with a search for lower electronic states (119 atoms): 1,353 s on 16 vCPUs (Intel Xeon).", "HSE06-D3(BJ) single points on 3 structures in our DFT code, with a search for lower electronic states (119 atoms): 2,958 s on 32 vCPUs (AMD EPYC).", "r²SCAN+rVV10 force constants by finite differences in our DFT code, 4 runs (111 to 119 atoms): 916 to 6,960 s each on 16 vCPUs (AMD EPYC, Intel Xeon).", "r²SCAN+rVV10 force constants by finite differences in our DFT code, 2 runs (4 to 8 atoms): 83 to 153 s each on 8 vCPUs (AMD EPYC, Intel Xeon)."]}